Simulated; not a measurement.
{"formula": "Hf4AgZn", "space_group": "P4/mmm", "property": "relaxed structure and formation energy", "method": {"name": "r²SCAN", "program": "dft", "known_error": "On alloys and other crystals with few anions or none in our tests, it missed measured formation enthalpies by 0.05 eV per atom and volumes by 1.5% on average. Its competing phases and elements may have used any of our builds. Put on one zero, their energies agreed within 0.13 meV per atom in nine of ten, but about one magnetic run in fifty ended in another state."}, "notes": ["A learned potential took the relaxation's first steps, and DFT finished it. No distortion of lower symmetry was looked for, except any that an order of spins or orbitals brings, so the crystal may be unstable against one.", "The values with spin–orbit coupling rest on a further run, with no atom moved. All the others leave it out.", "The hull is built from a list of measured and predicted phases of these elements, in the same method. Most of those were relaxed by a learned potential and then loosely by DFT, which in a few left the potential's cell as it was.", "In our tests the cohesive energies of 22 transition metals missed by 0.4 eV per atom on average, and a compound carries its elements' errors in proportion.", "The states at the Fermi level are averaged over about 0.1 eV.", "A label such as Hf1 counts that element's sites, in the structure's order.", "The formation energy is relative to hcp Hf, fcc Ag and hcp Zn.", "Our list of phases has no other structure of this formula, so none was compared."], "values": {"formation_energy_eV_per_atom": -0.155, "energy_above_hull_meV_per_atom": 0, "cohesive_energy_eV_per_atom": 5.12, "band_gap_eV": 0.0, "states_at_fermi_level_per_eV_per_atom": 0.51, "unenhanced_sommerfeld_coefficient_mJ_per_K2_per_mol_of_atoms": 1.2, "density_g_per_cm3": 12.28, "volume_Å3_per_atom": 19.99, "magnetic_order": "none", "formation_energy_with_spin_orbit_eV_per_atom": -0.156, "band_gap_with_spin_orbit_eV": 0.0, "states_at_fermi_level_with_spin_orbit_per_eV_per_atom": 0.52, "dimensions_of_bonding": 3, "is_polar": false, "nearest_neighbours_Å": {"Hf–Zn": 2.89, "Hf–Ag": 3.0}, "neighbours": {"Hf1": "4 Zn at 2.89 Å and 9 Hf (4 at 3.06, 4 at 3.22 and 1 at 3.55 Å)", "Hf2": "4 Ag at 3.00 Å and 8 Hf (4 at 3.06 and 4 at 3.22 Å) [cuboctahedron]", "Ag": "8 Hf at 3.00 Å and 4 Ag at 3.22 Å [cuboctahedron]", "Zn": "8 Hf at 2.89 Å and 4 Zn at 3.22 Å"}, "lowest_mixture_of_other_formulas": [{"formula": "Hf8AgZn3", "space_group": "P4/mmm", "share_of_atoms": 0.667, "formation_energy_eV_per_atom": -0.178, "structure_is_by_analogy": true}, {"formula": "Hf2Ag", "space_group": "I4/mmm", "share_of_atoms": 0.333, "formation_energy_eV_per_atom": -0.105, "structure_is_from": "the Materials Project"}], "energy_above_that_mixture_meV_per_atom": -1}, "structure": {"cell": {"a": 3.22, "c": 11.565}, "sites": [["Hf", "2g", 0, 0, 0.3465], ["Hf", "2h", 0.5, 0.5, 0.1695], ["Ag", "1a", 0, 0, 0], ["Zn", "1d", 0.5, 0.5, 0.5]], "relaxed_in": "r²SCAN", "before_relaxation": {"source": "a calculated one, made by putting other elements into a structure from the Materials Project or the Crystallography Open Database and relaxing it with the learned potential PET-OMat", "space_group": "P4/mmm", "cell": {"a": 3.224, "c": 11.692}, "sites": [["Hf", "2g", 0, 0, 0.3455], ["Hf", "2h", 0.5, 0.5, 0.1696], ["Ag", "1a", 0, 0, 0], ["Zn", "1d", 0.5, 0.5, 0.5]]}}, "notes_on_the_results": {"notes": ["No lower state came from starting with parallel spins."]}, "run_times": {"relaxation_and_ground_state": ["The learned potential PET-MAD, first guess at the structure, which DFT may not use (6 atoms): 12 s on 4 vCPUs (AMD EPYC).", "r²SCAN single point, 5 runs (6 atoms): from 7 s (256 k-points, light settings) to 15 s (726 k-points) on 4 vCPUs (AMD EPYC), summing to 54 s.", "r²SCAN relaxation (6 atoms, 324 k-points, 5 steps): 18 s on 4 vCPUs (AMD EPYC).", "r²SCAN single point with band energies (6 atoms, 392 k-points, bands at 168 k-points): 21 s on 4 vCPUs (AMD EPYC).", "r²SCAN single point with density of states (6 atoms, 243 k-points, 1,944-point k-mesh for the density of states): 14 s on 4 vCPUs (AMD EPYC).", "r²SCAN+SOC single point with density of states (6 atoms, 243 k-points, 1,944-point k-mesh for the density of states): 23 s on 16 vCPUs (AMD EPYC).", "Together these used 14 vCPU-minutes."]}}